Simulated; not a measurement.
{"formula": "GaN", "crystal": "GaN", "space_group": "P6_3mc", "property": "how much a point defect lowers the lattice thermal conductivity", "of": {"defect": "La on Ga's site", "site": "2b (0.3333, 0.6667, 0)", "charge": 1, "unpaired_electrons": 1, "guest's_distance_from_that_site_in_r²SCAN_Å": 0.18, "masses_amu": {"La": 138.9, "Ga": 69.7}, "1e20_per_cm3_as_percent_of_the_atoms": 0.11}, "series": ["Defects on Ga's site in GaN, at a charge of +1, as scatterers of heat", "La on Ga's site in GaN, at each charge, as a scatterer of heat", "La on Ga's site in different crystals, at a charge of +1, as a scatterer of heat"], "method": {"programs": "VASP 6.6.1 for the forces, phono3py 4.13 for three-phonon scattering and the Boltzmann equation, FourPhonon 1.3 for four-phonon scattering, and our own scripts for the sum over the three lowest branches, isotope scattering (by Tamura's formula), relaxations, force constants and T-matrix", "steps": ["The defect's spin and starting structure were taken from a separate search of ours in VASP, among several structures. By that search's energies in r²SCAN, set against HSE06's band edges, this is its stable charge for Fermi levels from 0 to 0.34 eV above the valence-band top, in a gap of 3.21 eV.", "It was relaxed in r²SCAN in supercells of 72 and 192 sites, and from r²SCAN's structure in HSE06 and in PBEsol in 72, each at that method's own lattice constants, in a uniform background charge, with its spin held. Since one k-point can distort a defect in the small supercell, r²SCAN relaxed it there with 3 symmetric ones, and the force that one alone then leaves was taken out of the other two methods' relaxations. Its distances and stretching constants are given for the large supercell in r²SCAN, and for the small one in the other two. ", "In each of those, force constants were calculated for the guest and its first neighbours, and for any far-moved or spin-bearing atoms and their neighbours, by moves of ±0.02 Å, with symmetry used for equivalent atoms. In r²SCAN's small supercell that was done for the nearest 18 atoms, out to about the second neighbours, and every method takes the outer ones' part from there. HSE06 and PBEsol take the change from the small supercell to the large one from r²SCAN. Further out, to about 9 Å, the change in the force constants comes from the defect's strain and the pure crystal's third-order constants.", "Each phonon's rate of scattering is the T-matrix's, which holds to all orders for one defect in an endless crystal (after Mingo and others, 2010). It's averaged over the defect's orientations, multiplied by the concentration, and added to the phonon's other rates. A rate that is given for a frequency is a weighted mean over the phonons within about 12% of it, each scaled to it as the fourth power (or within about 20% and as the square, for the pure crystal's). So near a sharp resonance it can be far from the rate at that very frequency. Mass and bonds interfere, so their separate parts don't add up to the whole. A resonance here is a frequency at which one scattering channel's phase shift rises through an odd multiple of π/2, where that channel scatters as strongly as it can. It may be sharp or very broad, and is counted only if the shift goes on by at least 0.1π before it falls back. The shifts are found with the crystal's spectrum smoothed over about 0.2% of its highest frequency, so a resonance that needs a sharper feature of that spectrum, such as a flat band's edge, isn't counted. In 200 tests on coarser grids of frequencies and wavevectors, 96% gave the same result within 3%. In the others the lowest resonance moved by up to 60%, or was found on only one grid.", "The pure crystal was relaxed in each method, at 0 K and with no thermal expansion. HSE06's was relaxed in r²SCAN with the hybrid's change in the forces and stress added, as found in a supercell of 72 atoms.", "Its harmonic force constants come from moving each atom by ±0.02 Å, in r²SCAN in a supercell of 192 atoms. HSE06's and PBEsol's are those, plus the method's own difference from r²SCAN in 72 atoms. Each supercell has one k-point, away from Γ, and a cutoff of 420 eV. The dipoles' long-range part has VASP's Born charges in PBEsol, and the electronic permittivity in r²SCAN from our DFT code. It's multiplied by 1.05 in HSE06 and 0.91 in PBEsol, as fitted to their distant force constants.", "Its third- and fourth-order constants were fitted to the forces in small, randomly shaken supercells, in r²SCAN and in PBEsol. HSE06 has no fit of its own. It takes r²SCAN's, with the third order multiplied by 0.99, the ratio of the two methods' cubic forces in one shaken supercell.", "The conductivity is the lattice's alone, with three-phonon, four-phonon and natural isotope scattering, and is a mean over directions unless one is named. Relaxation times were summed over a mesh of 10,935 wavevectors, except in the three lowest branches, which our own script summed over 6,000 distinct ones that crowd towards Γ. There the three- and four-phonon rates are interpolated, with the three-phonon ones near Γ calculated on meshes two and four times as fine. For longer waves than were calculated, both are taken to fall as the square of the frequency. What the full solution of the Boltzmann equation adds to the relaxation times' result was taken from a mesh of 2,025 wavevectors, and the tunnelling between branches was added."], "known_error": "This method missed our pass mark against measurements at 300 K. For 11 impurities that give few free carriers, r²SCAN's added thermal resistivity is typically off by a factor of 1.6, either way, where the mark was 1.5. The worst three are off by 2.5 to 3, and the conductivity itself typically by 22%. Of 21 pairs of their samples that differ clearly, 15 are in the right order. A twelfth impurity gave no result. It's much worse for dopants that give free carriers. For five in Si, 3C-SiC and GaN, the measured added resistivity is typically four times r²SCAN's, and can be far more, probably because the carriers' own scattering is left out. So these values aren't those of a crystal with that many free carriers. The change in the force constants is cut off beyond the nearest atoms, in every method alike. Against r²SCAN's own forces for a frozen sound wave, on ten dopants, that put the bonds' part of the scattering off by about 10% in the middle of the acoustic band, and by a typical factor of 1.5 (2.7 at worst) at the lowest frequencies tested, either way. Against published calculations of 12 defects, r²SCAN's added resistivity is within 40% for nine. For three shallow dopants it's about two to four times smaller than theirs, which we haven't explained."}, "results": {"r²SCAN": {"mean_conductivity_at_300_K_without_free_carriers_W_per_m_K": {"pure": 236, "1e17 per cm³": 234, "1e18 per cm³": 218, "1e19 per cm³": 160, "1e20 per cm³": 67.3, "1e21 per cm³": 18.3}, "defects_per_cm3_that_lower_it_by": {"a tenth": 1.4e+18, "half": 2.8e+19}, "with_1e20_defects_per_cm3": {"fall_at_300_K_percent": 72, "added_thermal_resistivity_at_300_K_m_K_per_kW": 11, "conductivity_at_300_K_with_part_of_the_scattering_W_per_m_K": {"the change of mass alone": 141, "the change of the bonds alone": 74.6}, "other_conductivities_W_per_m_K": {"across c, at 300 K": {"pure": 234, "with_defects": 65.9}, "along c, at 300 K": {"pure": 241, "with_defects": 70.2}, "at 200 K": {"pure": 388, "with_defects": 82.7}, "at 400 K": {"pure": 169, "with_defects": 57.9}, "at 600 K": {"pure": 106, "with_defects": 45.7}, "with boundaries that limit free paths to 20 nm, at 300 K": {"pure": 21.3, "with_defects": 15.3}, "with boundaries that limit free paths to 100 nm, at 300 K": {"pure": 61.5, "with_defects": 30.3}, "with boundaries that limit free paths to 1000 nm, at 300 K": {"pure": 147, "with_defects": 45.4}}, "below_which_half_of_the_heat_is_carried_by_relaxation_times_at_300_K": {"frequency_THz": {"pure": 3.5}, "free_path_nm": {"pure": 350}}, "mean_scattering_rates_of_phonons_at_300_K_per_ns": {"1 THz": {"by_their_mass_alone": 0.048, "in_the_pure_crystal": 1.3}, "1.5 THz": {"by_their_mass_alone": 0.28, "in_the_pure_crystal": 2.2}, "2 THz": {"by_the_defects": 75, "by_their_mass_alone": 1.1, "by_their_bonds_alone": 200, "in_the_pure_crystal": 3.9}, "3 THz": {"by_the_defects": 100, "by_their_bonds_alone": 140, "in_the_pure_crystal": 12}, "4 THz": {"by_the_defects": 56, "by_their_mass_alone": 73, "by_their_bonds_alone": 69, "in_the_pure_crystal": 30}, "6 THz": {"by_the_defects": 63, "by_their_mass_alone": 26, "by_their_bonds_alone": 57, "in_the_pure_crystal": 27}}}, "lowest_resonance": {"frequency_THz": 1.6}, "the_guest's_neighbours": [{"to": "1 N", "distance_Å": 2.27, "stretching_constant_eV_per_Å2": 6.0}, {"to": "2 N", "distance_Å": 2.28, "stretching_constant_eV_per_Å2": 8.1}, {"to": "1 N", "distance_Å": 2.31, "stretching_constant_eV_per_Å2": 7.5}], "Ga's_neighbours_in_the_pure_crystal": [{"to": "4 N", "distance_Å": 1.95, "stretching_constant_eV_per_Å2": 8.2}], "principal_stiffnesses_against_moving_that_atom_alone_eV_per_Å2": {"La": [14.8, 14.9, 17.3], "Ga in the pure crystal": [18.7, 19.2, 19.2]}}, "HSE06": {"mean_conductivity_at_300_K_without_free_carriers_W_per_m_K": {"pure": 234, "1e17 per cm³": 232, "1e18 per cm³": 218, "1e19 per cm³": 164, "1e20 per cm³": 72.5, "1e21 per cm³": 21.3}, "defects_per_cm3_that_lower_it_by": {"a tenth": 1.6e+18, "half": 3.3e+19}, "with_1e20_defects_per_cm3": {"fall_at_300_K_percent": 69, "added_thermal_resistivity_at_300_K_m_K_per_kW": 9.5, "conductivity_at_300_K_with_part_of_the_scattering_W_per_m_K": {"the change of mass alone": 142, "the change of the bonds alone": 82.5}, "other_conductivities_W_per_m_K": {"across c, at 300 K": {"pure": 235, "with_defects": 71.9}, "along c, at 300 K": {"pure": 234, "with_defects": 73.8}, "at 200 K": {"pure": 390, "with_defects": 92.2}, "at 400 K": {"pure": 167, "with_defects": 61.3}, "at 600 K": {"pure": 104, "with_defects": 47.4}, "with boundaries that limit free paths to 20 nm, at 300 K": {"pure": 21.5, "with_defects": 15.4}, "with boundaries that limit free paths to 100 nm, at 300 K": {"pure": 60.9, "with_defects": 30.1}, "with boundaries that limit free paths to 1000 nm, at 300 K": {"pure": 144, "with_defects": 45.8}}, "below_which_half_of_the_heat_is_carried_by_relaxation_times_at_300_K": {"frequency_THz": {"pure": 3.4}, "free_path_nm": {"pure": 370}}, "mean_scattering_rates_of_phonons_at_300_K_per_ns": {"1 THz": {"by_the_defects": 0.79, "by_their_mass_alone": 0.046, "by_their_bonds_alone": 0.53, "in_the_pure_crystal": 1.2}, "1.5 THz": {"by_their_mass_alone": 0.27, "by_their_bonds_alone": 4.0, "in_the_pure_crystal": 2.1}, "2 THz": {"in_the_pure_crystal": 3.9}, "3 THz": {"by_the_defects": 120, "by_their_mass_alone": 12, "by_their_bonds_alone": 130, "in_the_pure_crystal": 12}, "4 THz": {"by_the_defects": 60, "by_their_mass_alone": 75, "by_their_bonds_alone": 78, "in_the_pure_crystal": 30}, "6 THz": {"by_the_defects": 67, "by_their_mass_alone": 27, "by_their_bonds_alone": 59, "in_the_pure_crystal": 29}}}, "the_guest's_neighbours": [{"to": "2 N", "distance_Å": 2.25, "stretching_constant_eV_per_Å2": 9.0}, {"to": "1 N", "distance_Å": 2.28, "stretching_constant_eV_per_Å2": 8.0}, {"to": "1 N", "distance_Å": 2.3, "stretching_constant_eV_per_Å2": 5.8}], "Ga's_neighbours_in_the_pure_crystal": [{"to": "3 N", "distance_Å": 1.94, "stretching_constant_eV_per_Å2": 8.1}, {"to": "1 N", "distance_Å": 1.95, "stretching_constant_eV_per_Å2": 7.6}], "principal_stiffnesses_against_moving_that_atom_alone_eV_per_Å2": {"La": [14.5, 15.3, 17.7], "Ga in the pure crystal": [18.4, 19.4, 19.4]}}, "PBEsol": {"mean_conductivity_at_300_K_without_free_carriers_W_per_m_K": {"pure": 221, "1e17 per cm³": 219, "1e18 per cm³": 204, "1e19 per cm³": 155, "1e20 per cm³": 70.8, "1e21 per cm³": 19.7}, "defects_per_cm3_that_lower_it_by": {"a tenth": 1.5e+18, "half": 3.6e+19}, "with_1e20_defects_per_cm3": {"fall_at_300_K_percent": 68, "added_thermal_resistivity_at_300_K_m_K_per_kW": 9.6, "conductivity_at_300_K_with_part_of_the_scattering_W_per_m_K": {"the change of mass alone": 135, "the change of the bonds alone": 77.2}, "other_conductivities_W_per_m_K": {"across c, at 300 K": {"pure": 220, "with_defects": 69.6}, "along c, at 300 K": {"pure": 223, "with_defects": 73.1}, "at 200 K": {"pure": 367, "with_defects": 88.2}, "at 400 K": {"pure": 157, "with_defects": 60.1}, "at 600 K": {"pure": 97.0, "with_defects": 46.3}, "with boundaries that limit free paths to 20 nm, at 300 K": {"pure": 20.6, "with_defects": 15.2}, "with boundaries that limit free paths to 100 nm, at 300 K": {"pure": 58.6, "with_defects": 30.8}, "with boundaries that limit free paths to 1000 nm, at 300 K": {"pure": 138, "with_defects": 47.6}}, "below_which_half_of_the_heat_is_carried_by_relaxation_times_at_300_K": {"frequency_THz": {"pure": 3.4}, "free_path_nm": {"pure": 350}}, "mean_scattering_rates_of_phonons_at_300_K_per_ns": {"1 THz": {"by_their_mass_alone": 0.052, "in_the_pure_crystal": 1.3}, "1.5 THz": {"by_their_mass_alone": 0.31, "in_the_pure_crystal": 2.4}, "2 THz": {"by_their_mass_alone": 1.2, "in_the_pure_crystal": 4.1}, "3 THz": {"by_the_defects": 66, "by_their_mass_alone": 16, "by_their_bonds_alone": 140}, "4 THz": {"by_the_defects": 55, "by_their_mass_alone": 65, "by_their_bonds_alone": 62, "in_the_pure_crystal": 33}, "6 THz": {"by_the_defects": 57, "by_their_mass_alone": 24, "by_their_bonds_alone": 50, "in_the_pure_crystal": 29}}}, "lowest_resonance": {"frequency_THz": 1.7}, "the_guest's_neighbours": [{"to": "1 N", "distance_Å": 2.26, "stretching_constant_eV_per_Å2": 6.7}, {"to": "2 N", "distance_Å": 2.26, "stretching_constant_eV_per_Å2": 8.4}, {"to": "1 N", "distance_Å": 2.29, "stretching_constant_eV_per_Å2": 7.6}], "Ga's_neighbours_in_the_pure_crystal": [{"to": "4 N", "distance_Å": 1.95, "stretching_constant_eV_per_Å2": 7.9}], "principal_stiffnesses_against_moving_that_atom_alone_eV_per_Å2": {"La": [14.6, 14.7, 18.4], "Ga in the pure crystal": [17.7, 18.4, 18.4]}}}, "structure": {"host": {"cell_in_Å": {"r²SCAN": {"a": 3.189, "c": 5.193}, "HSE06": {"a": 3.184, "c": 5.18}, "PBEsol": {"a": 3.181, "c": 5.182}}, "sites_in_r²SCAN": [["Ga", "2b", 0.3333, 0.6667, 0.0], ["N", "2b", 0.3333, 0.6667, 0.3768]], "starting_structure": "a calculated one from the Materials Project"}, "the_guest's_place_in_r²SCAN_as_fractions_of_the_cell": [0.278, 0.632, 0.981], "nearby_atoms_in_r²SCAN_in_Å_from_the_guest_with_x_along_a_and_y_in_the_plane_of_a_and_b": [["La", 0.0, 0.0, 0.0], ["N", -1.89, -1.06, -0.7], ["N", 1.98, -0.95, -0.63], ["N", 0.14, 2.19, -0.62], ["N", 0.14, 0.1, 2.3], ["N", 0.1, 0.08, -3.04], ["Ga", -1.58, -0.88, -2.62], ["Ga", -1.55, -2.79, 0.11], ["Ga", -3.21, 0.09, 0.11], ["Ga", 1.78, -0.86, -2.56], ["Ga", 0.12, 2.01, -2.55], ["Ga", 1.77, -2.72, 0.11], ["Ga", -1.49, -0.84, 2.78], ["Ga", -1.49, 2.92, 0.11], ["Ga", 1.75, -0.83, 2.77], ["Ga", 0.13, 1.97, 2.77], ["Ga", 3.39, 0.1, 0.11], ["Ga", 1.75, 2.92, 0.11]]}, "notes": {"on all the methods": ["These values are for this defect alone, spread at random, with no clusters or precipitates. The higher concentrations may be far more than the crystal can dissolve.", "A charged defect comes with free carriers or with other defects that balance its charge, and their own scattering is left out, as is any heat that carriers conduct. For a shallow dopant, the free carriers can scatter more than the dopant does.", "The charge's pull on the ions is included only within the supercell. In 16 tests in r²SCAN, carrying it on to 11 Å by Coulomb's law typically raised the added resistivity by about 10% (from −4 to +21%), so it's probably a little low here, unless other charges screen that pull. The rates at the lowest frequencies typically rose by half, and at most nearly threefold, while some others fell. In 56 more tests it moved the lowest resonance by over 10% in about a tenth, and at most by a factor of two.", "Scattering by the defect's spin, or by its hopping between equivalent distortions, is left out.", "Spin–orbit coupling is left out.", "In r²SCAN, the added resistivity at 1e20 per cm³ changes by 1.7% without the finest mesh of wavevectors, by relaxation times, and by 6.5% if the second neighbours' own force constants come from the strain alone.", "The pure crystal's own force constants and scattering rates were calculated once beforehand, in 599 core-hours, which the runs below leave out.", "VASP prints its BRMIX warning once in a charged cell's first, rough run, since that starts from neutral atoms' density. That one is harmless."], "on r²SCAN": ["Its highest filled level lies only 0.14 eV below the lowest empty one of that spin. The force constants are sensitive to that gap, and phonons may also scatter by exciting the electrons, which is left out."], "on HSE06": ["Left free, it lost some of the symmetry of r²SCAN's structure in the small supercell, but gained under 1 meV by that. The single k-point lacks that symmetry too and is the likely cause, so it was relaxed again with the symmetry held, and that is the structure used."], "on PBEsol": ["Its highest filled level lies only 0.27 eV below the lowest empty one of that spin. The force constants are sensitive to that gap, and phonons may also scatter by exciting the electrons, which is left out."]}, "run_times": ["r²SCAN relaxation in VASP, 5 runs (72 to 192 atoms): 1,142 to 10,529 s each on 32 vCPUs (AMD EPYC, Intel Xeon).", "r²SCAN relaxation in VASP (72 atoms): 532 s on 16 vCPUs (AMD EPYC).", "r²SCAN force constants in VASP, 12 runs (72 atoms): 1,112 to 3,280 s each on 16 vCPUs (AMD EPYC, Intel Xeon).", "the change in the force constants, and the supercell's stability, 4 runs: 1 to 2 s each on 4 vCPUs (AMD EPYC, Intel Xeon).", "r²SCAN force constants in VASP, 8 runs (192 atoms): 5,447 to 9,904 s each on 32 vCPUs (AMD EPYC, Intel Xeon).", "the T-matrix, and the Boltzmann equation in phono3py, 3 runs: 247 to 280 s each on 16 vCPUs (AMD EPYC, Intel Xeon).", "the scattering's phase shifts, for any resonances, 3 runs: 67 to 71 s each on 16 vCPUs (AMD EPYC, Intel Xeon).", "HSE06 relaxation in VASP, 4 runs (72 atoms): 853 to 2,792 s each on 32 vCPUs (AMD EPYC, Intel Xeon).", "HSE06 single point, with the orbitals' phases, in VASP (72 atoms): 1,066 s on 32 vCPUs (AMD EPYC).", "HSE06 force constants in VASP, 6 runs (72 atoms): 3,575 to 6,157 s each on 32 vCPUs (AMD EPYC, Intel Xeon).", "PBEsol relaxation in VASP (72 atoms): 639 s on 16 vCPUs (Intel Xeon).", "PBEsol force constants in VASP, 2 runs (72 atoms): 1,751 to 2,190 s each on 16 vCPUs (Intel Xeon)."]}